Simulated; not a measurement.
{"formula": "Sr(IO3)2·H2O", "space_group": "C2/c", "property": "band gap under pressure", "method": {"name": "r²SCAN, from cells of slightly less and more volume with the shape and atoms relaxed, at 0 K", "program": "dft", "known_error": "In our tests of r²SCAN on nine mostly stiff crystals without moments, the gap's dE/d ln V was on average 1.0 eV from the measured one and its dE/dP 7 meV per GPa, though a soft crystal's error per GPa can be many times that."}, "notes": ["The slopes leave out spin–orbit coupling, which can change them.", "The remaining notes are on the crystal's structure and ground state.", "The gap in r²SCAN is typically 20 to 30% too narrow, by our tests."], "caution": "Some of these results are doubtful; see the notes after them.", "structure": {"cell": {"a": 13.26, "b": 7.738, "c": 8.906, "beta": 133.09}, "sites": [["Sr", "4e", 0, 0.1589, 0.25], ["H", "8f", 0.0269, 0.2384, 0.8618], ["I", "8f", 0.1889, 0.4674, 0.704], ["O", "4e", 0, 0.8338, 0.25], ["O", "8f", 0.0816, 0.3372, 0.0926], ["O", "8f", 0.1437, 0.0667, 0.621], ["O", "8f", 0.183, 0.4132, 0.5001]], "relaxed_in": "r²SCAN", "starting_structure": "a measured one from the Crystallography Open Database"}, "values": {"gap_slope_with_pressure_meV_per_GPa": -21.3, "gap_slope_with_log_volume_eV": 0.68, "least_direct_gap_slope_with_log_volume_eV": 1.39, "hydrostatic_bulk_modulus_GPa": 31.8}, "ground_state": {"method": "r²SCAN", "program": "dft", "energy_above_hull_meV_per_atom": 5, "band_gap_eV": 4.14, "band_gap_with_spin_orbit_eV": 4.09, "magnetic_order": "none"}, "notes_on_the_results": {"notes": ["With 2% less and more volume (steps of 0.02 in ln V), and the shape and atoms relaxed, the pressure changes by +0.69 and −0.58 GPa, which is a bulk modulus of 31.8 GPa. Each 1% of volume changes a by 0.55%, b by 0.37% and c by 0.25%, and the angles too.", "The r²SCAN gap changes by −14 meV when squeezed and by +13 meV when stretched, so dE/d ln V is 0.68 eV and dE/dP is −21.3 meV per GPa.", "The least direct gap changes by −29 meV when squeezed and by +27 meV when stretched, so its dE/d ln V is 1.39 eV and its dE/dP is −43.6 meV per GPa.", "Its elastic constants didn't settle whether the structure is mechanically stable, and these results are for it with its symmetry kept.", "A slope of under 1 eV in the volume is within the method's error, so even its sign is unsure."]}, "run_times": {"this_property": ["r²SCAN relaxation in a fixed cell, 9 runs (24 atoms, 5×5×5 k-mesh): from 21 s (5 steps) to 36 s (6 steps) on 16 vCPUs (AMD EPYC), summing to 4.0 min.", "r²SCAN single point with band energies, 3 runs (24 atoms, 3×3×3 k-mesh): from 7 s (bands at 26 k-points) to 9 s (bands at 49 k-points) on 16 vCPUs (AMD EPYC), summing to 24 s.", "Together these used 70 vCPU-minutes."]}}